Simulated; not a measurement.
{"formula": "Rb2Ce2ZrSe6", "space_group": "C2/m", "property": "orbital make-up of the electronic states", "method": {"name": "r²SCAN+rVV10, with Löwdin's projections of the states", "program": "our DFT code", "known_error": "In our tests on 61 crystals, our DFT code and VASP agreed within 0.05 eV on a centre and 1 point on a share nine times in ten, but another choice of orbitals often changes a share by 10 to 60% of itself, and typically moves a centre by 0.1 eV, or by 0.3 for an early metal's d and 0.7 for a metal's p."}, "notes": ["Our DFT code projects the states on free atoms' orbitals, made orthogonal by Löwdin's method, and our own script averages over energy, so counts and shares are approximate.", "A shell's centre is the mean energy of the middle 80% of its filled states, over all its element's atoms, and its marks are the means around their 10% and 90% points. Its count includes its share of the bonds, so a formally empty shell has one too.", "Energies are from the valence-band top, and states are counted down to −12 eV, or −17 for Rb 4p, Ce 5d, Zr 4d and Se 4p. A shell may have gaps between its marks, so its centre is a mean and needn't be a level. Weight in a distant band can pull a mark far out, and the centre too.", "The shares of the highest filled and the lowest empty state are means over any states that are degenerate with them. Those within 0.3 eV can differ, since a flatter band nearby can outweigh that state.", "The rest of the states lies in shells that aren't named, such as most elements' outer s, or in no orbital, as between the atoms. Most metals' empty p shells aren't projected on, so their neighbours' counts and shares take in part of that weight.", "The d shell of Ce is wide enough to take in part of the neighbours' states, so its weight in the filled states can be too high.", "These states are calculated without spin–orbit coupling, which would split Ce 4f, Rb 4p and Se 4p.", "The remaining notes are on the crystal's structure and ground state.", "r²SCAN leaves the 4f electron of trivalent Ce at the Fermi level, which can make an insulator a metal. A partly filled 4f shell has several states in r²SCAN, and a calculation can end in one that is up to 0.1 eV per atom above the lowest.", "Beside the open 4f shell of trivalent Ce, Eu or Yb, the gap in r²SCAN+rVV10 usually opens at the 4f levels, and was 4 to 8 times too narrow in our tests on five oxides.", "r²SCAN+rVV10 can choose the wrong magnetic order, or give one to a crystal that really has none."], "caution": "The crystal's structure or ground state is in some doubt; see the notes after the results.", "values": {"filled_shells": {"Rb 4p": {"electrons_per_atom": 6.0, "centre_eV": -11.78, "lower_mark_eV": -12.2, "upper_mark_eV": -11.6}, "Ce 5d": {"electrons_per_atom": 1.7, "centre_eV": null, "lower_mark_eV": null, "upper_mark_eV": -2.3}, "Ce 4f": {"electrons_per_atom": 1.2, "centre_eV": -0.25, "lower_mark_eV": -2.1, "upper_mark_eV": 0.0}, "Zr 4d": {"electrons_per_atom": 2.5, "centre_eV": null, "lower_mark_eV": null, "upper_mark_eV": -2.9}, "Se 4p": {"electrons_per_atom": 4.7, "centre_eV": -2.86, "lower_mark_eV": -4.0, "upper_mark_eV": -1.8}}, "shares_within_0.3_eV_of_the_valence_band_top_percent": {"Ce 4f": 99}, "shares_within_0.3_eV_of_the_conduction_band_bottom_percent": {"Zr 4d": 42, "Ce 4f": 30, "Ce 5d": 13, "Se 4p": 9, "the rest": 6}, "shares_of_the_highest_filled_state_percent": {"Ce 4f": 100}, "shares_of_the_lowest_empty_state_percent": {"Zr 4d": 44, "Ce 5d": 27, "Se 4p": 11, "Ce 4f": 6, "the rest": 11}}, "structure": {"cell": {"a": 7.323, "b": 12.522, "c": 8.382, "beta": 107.46}, "sites": [["Rb", "4g", 0, 0.1726, 0], ["Ce", "4h", 0, 0.3337, 0.5], ["Zr", "2c", 0, 0, 0.5], ["Se", "4i", 0.2384, 0, 0.3054], ["Se", "8j", 0.2223, 0.154, 0.6955]], "relaxed_in": "r²SCAN+rVV10", "starting_structure": "a calculated one from the Alexandria database"}, "ground_state": {"method": "r²SCAN+rVV10", "program": "our DFT code", "energy_above_hull_meV_per_atom": 24, "magnetic_order": "antiferromagnetic", "kind_of_order_is_decided_in_this_method": false}, "notes_on_the_results": {"notes": ["Part of Ce 5d lies far down, among the s bands, which pull its lower mark down to −12.1 eV, and can pull its centre too, which comes out at −3.98 eV, so neither is given as a value.", "Part of Zr 4d lies far down, among the s bands, which pull its lower mark down to −8.8 eV, and can pull its centre too, which comes out at −3.63 eV, so neither is given as a value.", "The highest energy at which Rb 4p holds most of the states is −11.50 eV, and the next band begins 6.95 eV above that.", "The remaining notes are on the crystal's structure and ground state.", "The magnetic order is undecided, since the lowest states are too close to rank with confidence.", "The gap depends on the order: in r²SCAN+rVV10 and on the same k-points, another state, with a net moment of 2.0 μB per formula unit, has a gap that is 0.09 eV narrower."]}, "run_times": {"this_property": ["Our DFT code, r²SCAN+rVV10 single point with density of states (11 atoms, 100 k-points, 567-point k-mesh for the density of states, spin-polarised): 4.8 min on 16 vCPUs (Intel Xeon)."]}}